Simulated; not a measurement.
{"formula": "Ga3AlSb4", "space_group": "P-43m", "property": "point defect", "of": {"defect": "Sb vacancy"}, "method": {"name": "DD-RSH-CAM supercell at one k-point, with the atoms held where r²SCAN+rVV10 left them after a search in PBEsol, and corrected for its size", "program": "Our DFT code for the hybrid's energies, with VASP 6.6.1 for the search and the defect's orbitals, our DFT code for the band gap and the permittivities, and pydefect 0.10.1 for the correction", "known_error": "Seven anion vacancies' levels were 0.2 eV from measured ones on average. Those checks against measurement, and any on this hybrid's levels in the notes, took its energies from VASP, and weren't repeated with our DFT code's, which are used here."}, "notes": ["Charges from +3 to −3 were calculated, in a supercell of 48 atoms whose images lie 10.6 Å apart. There, at one mean-value k-point, away from Γ, VASP relaxed 20 defect structures with PBEsol, and then, with r²SCAN+rVV10, the best at each charge that the defect held. A relaxation stops, often at its first step in the second functional, once it is predicted to gain under 4 meV more in the first or 8 meV in the second, and that gain is counted. One that runs out of steps may have up to 50 meV left. The size correction (after Kumagai and Oba) uses a static permittivity of 14.8.", "Only the nearest neighbours are listed, so longer bonds may be left out.", "The remaining notes are on the crystal's structure and ground state.", "Without spin–orbit coupling, a narrow gap in r²SCAN+rVV10 of a compound of Sb, Te, Hg or Tl can be too wide as well as too narrow.", "With spin–orbit coupling a gap in r²SCAN+rVV10 is usually too narrow, so it needn't be nearer the real one than the gap without."], "values": {"host_band_gap_eV": 1.1, "stable_charges": [1, -1, -3], "transition_levels": [{"charges": "+1/-1", "above_valence_band_eV": 0.27, "below_conduction_band_eV": 0.83}, {"charges": "-1/-3", "above_valence_band_eV": 0.78, "below_conduction_band_eV": 0.31}]}, "structure": {"cell": {"a": 6.119}, "sites": [["Ga", "3c", 0, 0.5, 0.5], ["Al", "1a", 0, 0, 0], ["Sb", "4e", 0.2507, 0.2507, 0.2507]], "relaxed_in": "r²SCAN+rVV10", "starting_structure": "an ordered model of a disordered alloy, made by putting other elements into a structure from the Materials Project or the Crystallography Open Database and relaxing it with the learned potential PET-OMat"}, "ground_state": {"method": "r²SCAN+rVV10", "program": "our DFT code", "energy_above_hull_meV_per_atom": 2, "magnetic_order": "none"}, "notes_on_the_results": {"notes": ["VASP then ran DD-RSH-CAM on six of the defect's structures and on the perfect cell, with the atoms held. Those are the states that were stable in r²SCAN or might become so, and the hybrid hasn't tested any other charge. The valence-band top is the perfect cell's highest level, moved by r²SCAN's step from its k-point to the true top, and the gap of 1.1 eV is DD-RSH-CAM's by our DFT code. These values leave out spin–orbit coupling, which narrows the ground state's gap by 0.22 eV. DD-RSH-CAM's share of exact exchange falls from 100% at short range to 7% at long range, which is the inverse of the crystal's electronic permittivity, and is half way between at 0.4 Å. Our DFT code then ran each of VASP's DD-RSH-CAM supercells again, with its own PAW files, starting from VASP's spins, and sought no other spin. The hybrid's energies and forces, the potentials for its size corrections and the perfect cell's levels are all our DFT code's. VASP's runs give only the shapes and heights of the defect's orbitals, which decide whether a state counts, and the atoms' shares of the spin.", "As the Fermi level rises through the gap, the defect's charge goes from +1 to −1, then −3. (+1/−1) lies 0.27 eV above the valence-band top and 0.83 eV below the conduction-band bottom. It takes more than one electron at once (negative U), and there the charge 0 lies 0.16 eV higher. (−1/−3) lies 0.78 eV above the valence-band top and 0.31 eV below the conduction-band bottom. It takes more than one electron at once (negative U), and there the charge −2 lies 0.16 eV higher.", "Counting from the valence-band top, the study from r²SCAN+rVV10's energies, in HSE06's gap of 1.1 eV, has (+1/−1) at 0.27 eV; (−1/−3) at 0.60 eV. That puts (+1/−1) 0.80 eV and (−1/−3) 0.46 eV below HSE06's conduction-band bottom.", "At a charge of +1, its 3 nearest Ga (at first 2.65 Å away) move by up to 0.5 Å outwards and 0.6 Å inwards, and its nearest Al (at first 2.66 Å away) moves about 0.55 Å inwards. At a charge of −1, its 3 nearest Ga (at first 2.65 Å away) move about 0.5 Å inwards, and its nearest Al (at first 2.66 Å away) moves about 0.55 Å inwards. At a charge of −3, one Al atom nearby moves 1.8 Å towards the site, and then has 3 Ga at 2.60 Å."]}, "run_times": {"this_property": ["Our DFT code, r²SCAN DFPT permittivity and Born charges with their ground state (8 atoms, 256 k-points, 256-point k-mesh for the density and further k-points of its own for the field's response): 25 s on 16 vCPUs (AMD EPYC).", "Our DFT code, RPA@r²SCAN dielectric matrix at one q-point with its ground state (8 atoms, 4 k-points, 956 empty bands, 150 eV screening cutoff): 14 s on 16 vCPUs (AMD EPYC).", "Our DFT code, DD-RSH-CAM single point (8 atoms, 5×5×5 k-mesh): 35 s on 16 vCPUs (AMD EPYC).", "Our DFT code, DD-RSH-CAM's screened stand-in single point with band energies (8 atoms, 5×5×5 k-mesh, bands at 2 k-points): 46 s on 16 vCPUs (AMD EPYC).", "Our DFT code, r²SCAN single point, 2 runs (8 atoms): 6 s (54 k-points) and 10 s (256 k-points) on 4 vCPUs (AMD EPYC).", "Our DFT code, r²SCAN single point with band energies, 3 runs (8 atoms, 5×5×5 k-mesh): from 6 s (bands at 4 k-points) to 12 s (bands at 36 k-points) on 4 vCPUs (AMD EPYC), summing to 27 s.", "Our DFT code, HSE06 single point with band energies (8 atoms, 5×5×5 k-mesh, bands at 2 k-points): 44 s on 16 vCPUs (AMD EPYC).", "Our DFT code, r²SCAN DFPT Γ-point phonons, permittivity and Born charges with their ground state (8 atoms, 256 k-points, 256-point k-mesh for the density and further k-points of its own for the field's response): 49 s on 16 vCPUs (AMD EPYC).", "pydefect, finite-size charge corrections, 33 runs: 2 to 8 s each on 4 vCPUs, summing to 76 s.", "Our DFT code, DD-RSH-CAM single point of a supercell, 7 runs (1 k-point): from 89 s (47 atoms) to 6.0 min (47 atoms, spin-polarised) on 4 vCPUs (Intel Xeon), summing to 27 min.", "Its runs, timed or not, include those on the perfect crystal, and the semilocal search for the defect's structures."]}}